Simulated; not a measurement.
{"series": "on hydroxylated α-Al₂O₃(0001), with 15.3 bridging OH per nm²: a precursor of W binds at O–H and loses Cl as HCl", "what_changes": "the rest of the precursor", "about": "These values are gathered from the members' own records, and the series may have further members that aren't given here. A pair of members is compared in the methods that have both. The methods disagree on it if two put it in opposite orders, each by more than any stated margin, and it's otherwise too close to tell if one is within that margin. Signs are counted likewise. A percentage is null where the mean size is within the margin. Agreement between methods doesn't show that they're right.", "quantities": [{"quantity": "the barrier from the lowest earlier minimum on the surface to the saddle, in eV", "methods_and_checks": ["Plane-wave PAW DFT on slabs in VASP 6.6.1, with no zero-point terms. A learned potential proposed the structures, r²SCAN+rVV10 converged them, and any other method is a single point on those. This sort of step missed our check against measurements. Against 4 measured apparent activation energies, of silanes with silica's OH and of water with Al–CH₃, with zero-point terms added, r²SCAN+rVV10 was off by 0.27 eV on average (31% of their mean size), and too low in 2. On the same structures the error was 0.26 eV (30%) in HSE06-D3(BJ), 0.28 eV (33%) in rev-vdW-DF2, 0.48 eV (56%) in RPBE. Of 5 differences over 0.3 eV between those cases, r²SCAN+rVV10 had the right sign in 3, and was off by 0.45 eV (55%) on average. One reference was measured in supercritical CO₂, and one is our slope through two measured rates. No barrier of a metal precursor, or on a nitride, was checked. As a rough test of energies, one molecule's ligand exchanges in r²SCAN+rVV10 released this share of a whole cycle's measured heat, which includes the film's condensation: 72% for Al₂O₃. These checks, and any counts of repeated searches, are from calculations in our DFT code, another code. On our DFT code's structures for 81 cases, VASP's barriers and energies differed from that code's by a mean 0.016 eV in r²SCAN+rVV10 (1.4% of their mean size), by 0.009 eV or less in HSE06-D3(BJ) and RPBE (under 1%), and by 0.031 eV in rev-vdW-DF2 (3%). In the 38 quickest of 64 cases that were repeated whole, r²SCAN+rVV10's values differed by a median 0.013 eV (1%). But three of those searches ended with another path or site, and had values up to fourfold, or 1.5 eV, apart. RPBE has no dispersion term, so can put a state that dispersion binds, as it does a large adsorbed molecule, far too high. The methods' agreement is therefore also counted without it."], "members": [{"member": "WCl₆", "note": "Its own record lists a doubt. Its path starts with one bond already parted, for which no saddle was located.", "r²SCAN+rVV10": 0.24, "HSE06-D3(BJ)": 0.21, "rev-vdW-DF2": 0.25, "RPBE": 0.04}, {"member": "WOCl₄", "r²SCAN+rVV10": 0.78, "HSE06-D3(BJ)": 0.72, "rev-vdW-DF2": 0.72, "RPBE": 0.16}], "agreement": {"margin": 0.03, "all methods but RPBE": {"on_each_member's_sign": {"agree": 2, "disagree": 0}, "on_each_pair's_order": {"agree": 1, "disagree": 0}}, "all methods": {"on_each_member's_sign": {"agree": 2, "disagree": 0}, "on_each_pair's_order": {"agree": 1, "disagree": 0}}, "HSE06-D3(BJ) against r²SCAN+rVV10": {"on_each_member's_sign": {"agree": 2, "disagree": 0}, "on_each_pair's_order": {"agree": 1, "disagree": 0}, "mean_difference": -0.045, "mean_absolute_difference_as_percent_of_the_mean_size": 8.8, "mean_absolute_difference_in_changes_between_members_as_percent_of_their_mean_size": 5.6}, "rev-vdW-DF2 against r²SCAN+rVV10": {"on_each_member's_sign": {"agree": 2, "disagree": 0}, "on_each_pair's_order": {"agree": 1, "disagree": 0}, "mean_difference": -0.025, "mean_absolute_difference_as_percent_of_the_mean_size": 6.9, "mean_absolute_difference_in_changes_between_members_as_percent_of_their_mean_size": 13.0}, "RPBE against r²SCAN+rVV10": {"on_each_member's_sign": {"agree": 2, "disagree": 0}, "on_each_pair's_order": {"agree": 1, "disagree": 0}, "mean_difference": -0.41, "mean_absolute_difference_as_percent_of_the_mean_size": 80.4, "mean_absolute_difference_in_changes_between_members_as_percent_of_their_mean_size": 77.8}}}, {"quantity": "the saddle's energy from the gas, in eV", "methods_and_checks": ["Plane-wave PAW DFT on slabs in VASP 6.6.1, with no zero-point terms. A learned potential proposed the structures, r²SCAN+rVV10 converged them, and any other method is a single point on those. This sort of step missed our check against measurements. Against 4 measured apparent activation energies, of silanes with silica's OH and of water with Al–CH₃, with zero-point terms added, r²SCAN+rVV10 was off by 0.27 eV on average (31% of their mean size), and too low in 2. On the same structures the error was 0.26 eV (30%) in HSE06-D3(BJ), 0.28 eV (33%) in rev-vdW-DF2, 0.48 eV (56%) in RPBE. Of 5 differences over 0.3 eV between those cases, r²SCAN+rVV10 had the right sign in 3, and was off by 0.45 eV (55%) on average. One reference was measured in supercritical CO₂, and one is our slope through two measured rates. No barrier of a metal precursor, or on a nitride, was checked. As a rough test of energies, one molecule's ligand exchanges in r²SCAN+rVV10 released this share of a whole cycle's measured heat, which includes the film's condensation: 72% for Al₂O₃. These checks, and any counts of repeated searches, are from calculations in our DFT code, another code. On our DFT code's structures for 81 cases, VASP's barriers and energies differed from that code's by a mean 0.016 eV in r²SCAN+rVV10 (1.4% of their mean size), by 0.009 eV or less in HSE06-D3(BJ) and RPBE (under 1%), and by 0.031 eV in rev-vdW-DF2 (3%). In the 38 quickest of 64 cases that were repeated whole, r²SCAN+rVV10's values differed by a median 0.013 eV (1%). But three of those searches ended with another path or site, and had values up to fourfold, or 1.5 eV, apart. RPBE has no dispersion term, so can put a state that dispersion binds, as it does a large adsorbed molecule, far too high. The methods' agreement is therefore also counted without it."], "members": [{"member": "WCl₆", "note": "Its own record lists a doubt. Its path starts with one bond already parted, for which no saddle was located.", "r²SCAN+rVV10": -0.65, "HSE06-D3(BJ)": -1.05, "rev-vdW-DF2": -0.62, "RPBE": 0.88}, {"member": "WOCl₄", "r²SCAN+rVV10": -0.33, "HSE06-D3(BJ)": -0.6, "rev-vdW-DF2": -0.3, "RPBE": 0.44}], "agreement": {"margin": 0.03, "all methods but RPBE": {"on_each_member's_sign": {"agree": 2, "disagree": 0}, "on_each_pair's_order": {"agree": 1, "disagree": 0}}, "all methods": {"on_each_member's_sign": {"agree": 0, "disagree": 2}, "on_each_pair's_order": {"agree": 0, "disagree": 1}}, "HSE06-D3(BJ) against r²SCAN+rVV10": {"on_each_member's_sign": {"agree": 2, "disagree": 0}, "on_each_pair's_order": {"agree": 1, "disagree": 0}, "mean_difference": -0.335, "mean_absolute_difference_as_percent_of_the_mean_size": 68.4, "mean_absolute_difference_in_changes_between_members_as_percent_of_their_mean_size": 40.6}, "rev-vdW-DF2 against r²SCAN+rVV10": {"on_each_member's_sign": {"agree": 2, "disagree": 0}, "on_each_pair's_order": {"agree": 1, "disagree": 0}, "mean_difference": 0.03, "mean_absolute_difference_as_percent_of_the_mean_size": 6.1, "mean_absolute_difference_in_changes_between_members_as_percent_of_their_mean_size": 0.0}, "RPBE against r²SCAN+rVV10": {"on_each_member's_sign": {"agree": 0, "disagree": 2}, "on_each_pair's_order": {"agree": 0, "disagree": 1}, "mean_difference": 1.15, "mean_absolute_difference_as_percent_of_the_mean_size": 234.7, "mean_absolute_difference_in_changes_between_members_as_percent_of_their_mean_size": 237.5}}}, {"quantity": "the reaction energy, in eV", "methods_and_checks": ["Plane-wave PAW DFT on slabs in VASP 6.6.1, with no zero-point terms. A learned potential proposed the structures, r²SCAN+rVV10 converged them, and any other method is a single point on those. This sort of step missed our check against measurements. Against 4 measured apparent activation energies, of silanes with silica's OH and of water with Al–CH₃, with zero-point terms added, r²SCAN+rVV10 was off by 0.27 eV on average (31% of their mean size), and too low in 2. On the same structures the error was 0.26 eV (30%) in HSE06-D3(BJ), 0.28 eV (33%) in rev-vdW-DF2, 0.48 eV (56%) in RPBE. Of 5 differences over 0.3 eV between those cases, r²SCAN+rVV10 had the right sign in 3, and was off by 0.45 eV (55%) on average. One reference was measured in supercritical CO₂, and one is our slope through two measured rates. No barrier of a metal precursor, or on a nitride, was checked. As a rough test of energies, one molecule's ligand exchanges in r²SCAN+rVV10 released this share of a whole cycle's measured heat, which includes the film's condensation: 72% for Al₂O₃. These checks, and any counts of repeated searches, are from calculations in our DFT code, another code. On our DFT code's structures for 81 cases, VASP's barriers and energies differed from that code's by a mean 0.016 eV in r²SCAN+rVV10 (1.4% of their mean size), by 0.009 eV or less in HSE06-D3(BJ) and RPBE (under 1%), and by 0.031 eV in rev-vdW-DF2 (3%). In the 38 quickest of 64 cases that were repeated whole, r²SCAN+rVV10's values differed by a median 0.013 eV (1%). But three of those searches ended with another path or site, and had values up to fourfold, or 1.5 eV, apart. RPBE has no dispersion term, so can put a state that dispersion binds, as it does a large adsorbed molecule, far too high. The methods' agreement is therefore also counted without it."], "members": [{"member": "WCl₆", "note": "Its own record lists a doubt.", "r²SCAN+rVV10": -0.78, "HSE06-D3(BJ)": -1.18, "rev-vdW-DF2": -0.74, "RPBE": -0.05}, {"member": "WOCl₄", "note": "In RPBE another of its products lies lower.", "r²SCAN+rVV10": -0.98, "HSE06-D3(BJ)": -1.19, "rev-vdW-DF2": -0.86, "RPBE": 0.45}], "agreement": {"margin": 0.03, "all methods but RPBE": {"on_each_member's_sign": {"agree": 2, "disagree": 0}, "on_each_pair's_order": {"agree": 0, "disagree": 0, "too_close_to_tell": 1}}, "all methods": {"on_each_member's_sign": {"agree": 1, "disagree": 1}, "on_each_pair's_order": {"agree": 0, "disagree": 1}}, "HSE06-D3(BJ) against r²SCAN+rVV10": {"on_each_member's_sign": {"agree": 2, "disagree": 0}, "on_each_pair's_order": {"agree": 0, "disagree": 0, "too_close_to_tell": 1}, "mean_difference": -0.305, "mean_absolute_difference_as_percent_of_the_mean_size": 34.7, "mean_absolute_difference_in_changes_between_members_as_percent_of_their_mean_size": 95.0}, "rev-vdW-DF2 against r²SCAN+rVV10": {"on_each_member's_sign": {"agree": 2, "disagree": 0}, "on_each_pair's_order": {"agree": 1, "disagree": 0}, "mean_difference": 0.08, "mean_absolute_difference_as_percent_of_the_mean_size": 9.1, "mean_absolute_difference_in_changes_between_members_as_percent_of_their_mean_size": 40.0}, "RPBE against r²SCAN+rVV10": {"on_each_member's_sign": {"agree": 1, "disagree": 1}, "on_each_pair's_order": {"agree": 0, "disagree": 1}, "mean_difference": 1.08, "mean_absolute_difference_as_percent_of_the_mean_size": 122.7, "mean_absolute_difference_in_changes_between_members_as_percent_of_their_mean_size": 350.0}}}]}